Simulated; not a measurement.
{"series": "CH3CH2OH* → CH3CHOH* + H* on Rh(111)", "what_changes": "the layer that covers the face", "about": "These values are gathered from the members' own records, and the series may have further members that aren't given here. A pair of members is compared in the methods that have both. The methods disagree on it if two put it in opposite orders, each by more than any stated margin, and it's otherwise too close to tell if one is within that margin. Signs are counted likewise. A percentage is null where the mean size is within the margin. Agreement between methods doesn't show that they're right.", "quantities": [{"quantity": "the top above the free molecule, in eV", "methods_and_checks": ["Plane-wave PAW DFT. rev-vdW-DF2 made the structures and vibrations, from starts that learned potentials proposed, and r²SCAN+rVV10, optB88-vdW and RPBE are single points on those structures. optB88-vdW is close kin to rev-vdW-DF2, so their agreement shows little. RPBE has no dispersion, so it binds large fragments too weakly, to the slab and to each other. A star marks what is adsorbed. Energies are electronic, with no zero-point energy unless they say so. PET-MAD ran with D3 dispersion. A covered cell keeps its whole layer, and no barrier to getting through that is counted. Against 15 barriers of small molecules on Ru, Rh, Ir and NiAl, derived from measurements (three are those of functionals that match molecular beams, one of them RPBE), the mean absolute error was 0.41 eV (46% of the mean size) in rev-vdW-DF2, 0.50 (55%) in r²SCAN+rVV10, 0.35 (39%) in optB88-vdW and 0.16 (18%) in RPBE. On average rev-vdW-DF2 put the 7 from the gas 0.56 eV (77%) too low, the 5 splittings on the surface 0.29 eV (31%) too low and the 3 recombinations 0.28 eV (22%) too high. In rev-vdW-DF2, 29 differences between them of over 0.2 eV (0.87 on average) were 58% off, and 86% had the right sign. So rev-vdW-DF2 missed our pass mark (0.2 eV and 25%, with differences under 50% off and 85% right in sign). RPBE met it. Trends between faces are barely tested. No measured case had a halogen, a precursor or a large ligand, or was on Mo or a silicide. That check is of clean faces. Among spectators only two values were checked, water's binding among O on Ru and CO's barrier to burning among O on Rh (with 0.44 of a layer, against the measured 0.5), and the mean absolute error was 0.18 eV (20% of the mean size) in rev-vdW-DF2, 0.33 (37%) in r²SCAN+rVV10, 0.18 (21%) in optB88-vdW and 0.27 (30%) in RPBE. These are too few for a pass."], "members": [{"member": "none", "rev-vdW-DF2": -0.08, "r²SCAN+rVV10": -0.24, "optB88-vdW": -0.04, "RPBE": 0.78}, {"member": "hfac*, 2 in the cell, or 1.3 a nm² (hfac is hexafluoroacetylacetonate, C5HO2F6)", "note": "Its own record lists doubts.", "rev-vdW-DF2": -0.42, "r²SCAN+rVV10": -0.63, "optB88-vdW": -0.4, "RPBE": 0.64}, {"member": "(Cp)*, 3 in the cell, or 1.9 a nm² (Cp is cyclopentadienyl, C5H5)", "note": "Its own record lists doubts.", "rev-vdW-DF2": -0.01, "r²SCAN+rVV10": -0.15, "optB88-vdW": 0.0, "RPBE": 1.0}, {"member": "(EtCp)*, 3 in the cell, or 1.9 a nm² (EtCp is ethylcyclopentadienyl, C7H9)", "note": "Its own record lists doubts.", "rev-vdW-DF2": 0.1, "r²SCAN+rVV10": 0.02, "optB88-vdW": 0.09, "RPBE": 0.83}, {"member": "(MeCp)*, 3 in the cell, or 1.9 a nm² (MeCp is methylcyclopentadienyl, C6H7)", "note": "Its own record lists doubts.", "rev-vdW-DF2": 0.03, "r²SCAN+rVV10": -0.1, "optB88-vdW": 0.02, "RPBE": 1.09}, {"member": "acac*, 3 in the cell, or 1.9 a nm² (acac is acetylacetonate, C5H7O2)", "note": "Its own record lists doubts.", "rev-vdW-DF2": -0.08, "r²SCAN+rVV10": -0.24, "optB88-vdW": -0.05, "RPBE": 1.18}, {"member": "Me-amd*, 4 in the cell, or 2.5 a nm² (Me-amd is N,N'-dimethylacetamidinate, C4H9N2)", "note": "Its own record lists doubts.", "rev-vdW-DF2": -0.03, "r²SCAN+rVV10": -0.19, "optB88-vdW": -0.06, "RPBE": 1.4}, {"member": "CH2CHCH2*, 3 in the cell, or 3.0 a nm²", "note": "Its own record lists doubts.", "rev-vdW-DF2": 0.11, "r²SCAN+rVV10": -0.06, "optB88-vdW": 0.13, "RPBE": 1.42}, {"member": "PF3*, 3 in the cell, or 3.0 a nm²", "note": "Its own record lists doubts.", "rev-vdW-DF2": -0.24, "r²SCAN+rVV10": -0.45, "optB88-vdW": -0.25, "RPBE": 0.89}, {"member": "Cl*, 6 in the cell, or 6.0 a nm²", "note": "Its own record lists doubts.", "rev-vdW-DF2": -0.04, "r²SCAN+rVV10": -0.23, "optB88-vdW": -0.07, "RPBE": 1.13}, {"member": "F*, 10 in the cell, or 9.9 a nm²", "note": "Its own record lists doubts.", "rev-vdW-DF2": -0.75, "r²SCAN+rVV10": -0.96, "optB88-vdW": -0.75, "RPBE": 0.6}], "agreement": {"margin": 0.05, "all methods but RPBE": {"on_each_member's_sign": {"agree": 3, "disagree": 1, "too_close_to_tell": 7}, "on_each_pair's_order": {"agree": 42, "disagree": 0, "too_close_to_tell": 13}}, "all methods": {"on_each_member's_sign": {"agree": 0, "disagree": 10, "too_close_to_tell": 1}, "on_each_pair's_order": {"agree": 29, "disagree": 13, "too_close_to_tell": 13}}, "r²SCAN+rVV10 against rev-vdW-DF2": {"on_each_member's_sign": {"agree": 5, "disagree": 1, "too_close_to_tell": 5}, "on_each_pair's_order": {"agree": 44, "disagree": 0, "too_close_to_tell": 11}, "mean_difference": -0.165, "mean_absolute_difference_as_percent_of_the_mean_size": 96.3, "mean_absolute_difference_in_changes_between_members_as_percent_of_their_mean_size": 16.9}, "optB88-vdW against rev-vdW-DF2": {"on_each_member's_sign": {"agree": 5, "disagree": 0, "too_close_to_tell": 6}, "on_each_pair's_order": {"agree": 43, "disagree": 0, "too_close_to_tell": 12}, "mean_difference": 0.00273, "mean_absolute_difference_as_percent_of_the_mean_size": 11.1, "mean_absolute_difference_in_changes_between_members_as_percent_of_their_mean_size": 10.3}, "RPBE against rev-vdW-DF2": {"on_each_member's_sign": {"agree": 2, "disagree": 5, "too_close_to_tell": 4}, "on_each_pair's_order": {"agree": 31, "disagree": 10, "too_close_to_tell": 14}, "mean_difference": 1.12, "mean_absolute_difference_as_percent_of_the_mean_size": 654.5, "mean_absolute_difference_in_changes_between_members_as_percent_of_their_mean_size": 93.1}}}]}